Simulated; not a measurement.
{"material": "Au₃Cu on InAlP₂(001)", "family": "metallic compounds on III–V and II–VI semiconductors", "design": {"semiconductor": "InAlP2", "face": "(001)", "contact": "Au3Cu"}, "name": "Au₃Cu on InAlP₂(001)", "semiconductor": "InAlP2", "semiconductor_face": "(001)", "contact": "Au3Cu", "contact_structure": "relaxed from COD 1510492", "contact_space_group": "Pm-3m", "spin": "none, so any magnetic order is left out", "terminating_element": null, "segregated_element": null, "method": "Periodic cells of alternating semiconductor and contact, each with two interfaces and its own orientation of the contact, which takes the strain. The learned potential PET-MAD chose each cell's endings and arrangement. Our DFT code then relaxed all but the semiconductor's middle in r²SCAN (PAW, 480 eV). A barrier joins r²SCAN's Fermi level to the bulk's HSE06 band edges through the electrostatic potential in that middle, with spin–orbit coupling in the valence edge. It and the interface energy are means of the cell's two interfaces. The interface energy is against the bulk semiconductor and the strained contact, whose strain energy is the learned potential's, at the chemical potentials given, which are in the middle of any range that is left free, and against the pure element for any added atoms. That with no reservoir has each cell at the potentials that favour it least, of those that the two crystals allow with the difference between the two mixed elements held as given. A relaxation has settled once its forces are under 0.12 eV/Å and the next step promises under 0.03 eV, or once they are under 0.35 eV/Å and two steps have gained under 0.03 eV.", "check_against_measurements": {"summary": "This method failed its comparison with measurements on such contacts. Against 47 published barriers of cleanly laid contacts on III–V crystals, nearly all pure metals and two on an antimony-covered face, it was 0.30 eV off (root mean square), and 0.19 eV too low on average. The difference between two contacts on one crystal was 0.22 eV off, which is worse than the 0.17 eV of predicting none, though the difference between two semiconductors under one metal did beat that. These compounds, the ordered alloys and interface energies are unchecked. So these values are this method's, and aren't known to be a real contact's.", "properties": {}}, "notes": ["every interface is clean and at 0 K; the search lets the outer 3 to 4 Å of each crystal mix, which for a reactive metal can take up most or all of the contact, as that may be only 11 Å thick", "the search is short and can miss the lowest arrangement, and the barriers have no image lowering or band bending", "the k-mesh is shifted to leave out the zone's centre, so states at a band's very edge aren't sampled; a negative barrier means that the Fermi level lies in the band, and its size is rough", "VASP supplied the band edges' small steps from the k-mesh to the true extrema, and the spin–orbit shift", "the two mixed elements' chemical potentials differ as the energies of formation of InP and AlP do, or as nearly as the contact allows", "InAlP₂ is an ordered crystal, which stands for the alloy with equal parts"], "caution": "Some of these results are doubtful; see the notes after them.", "electron_barrier_eV": 1.23, "hole_barrier_eV": 1.0, "hse06_band_gap_eV": 2.23, "interface_energy_J_per_m2": 0.48, "interface_energy_with_no_reservoir_J_per_m2": 0.69, "values_are": "means over the cells", "cells_without_a_result": 0, "barrier_standard_error_eV": 0.08, "barrier_standard_error_is": "from the 0.14 eV by which such a contact's cells usually scatter", "chemical_potentials_against_the_elements_eV": {"In": -0.36, "Al": -1.1, "P": -0.36, "Au": -0.01, "Cu": -0.05}, "cells": [{"contact_face": "(100)", "contact_strains_percent": [0.0, 0.0], "area_angstrom2": 64.4, "formula": "Al16Au44Cu12In20P32", "electron_barrier_eV": 1.25, "hole_barrier_eV": 0.98, "interface_energy_J_per_m2": 0.31, "k_mesh": [4, 4, 1], "largest_force_eV_per_angstrom": 0.028, "relaxation_settled": true, "thickest_mixed_layer_angstrom": 0.0, "contact_atoms": 56, "contact_atoms_over_3.6_angstrom_from_the_semiconductors": 40, "structure_from_the_learned_potential": {"lattice_angstrom": [[8.024, 0.0, 0.0], [0.0, 8.024, 0.0], [4.014, 3.973, 39.205]], "species": ["Cu", "Cu", "Cu", "Cu", "Au", "Au", "Au", "Au", "Au", "Au", "Au", "Au", "Au", "Au", "Au", "Au", "In", "In", "In", "In", "P", "P", "P", "P", "Al", "Al", "Al", "Al", "P", "P", "P", "P", "In", "In", "In", "In", "P", "P", "P", "P", "Al", "Al", "Al", "Al", "P", "P", "P", "P", "In", "In", "In", "In", "P", "P", "P", "P", "Al", "Al", "Al", "Al", "P", "P", "P", "P", "In", "In", "In", "In", "P", "P", "P", "P", "Al", "Al", "Al", "Al", "P", "P", "P", "P", "In", "In", "In", "In", "Au", "Au", "Au", "Au", "Au", "Au", "Au", "Au", "Au", "Au", "Au", "Au", "Cu", "Cu", "Cu", "Cu", "Au", "Au", "Au", "Au", "Au", "Au", "Au", "Au", "Cu", "Au", "Cu", "Au", "Cu", "Au", "Cu", "Au", "Au", "Au", "Au", "Au", "Au", "Au", "Au", "Au"], "cartesian_positions_angstrom": [[4.006, 4.022, -14.017], [-0.006, 0.011, -14.017], [4.005, 0.011, -14.017], [-0.006, 4.022, -14.017], [6.011, 6.028, -14.009], [2.0, 6.027, -14.009], [2.0, 2.016, -14.009], [6.011, 2.015, -14.009], [-0.005, 6.03, -12.066], [-0.005, 2.018, -12.066], [4.007, 6.029, -12.066], [4.007, 2.018, -12.066], [2.001, 0.011, -11.839], [2.001, 4.022, -11.839], [6.013, 4.022, -11.839], [6.013, 0.011, -11.839], [2.006, 2.018, -9.905], [2.006, 6.03, -9.905], [6.018, 6.03, -9.905], [6.018, 2.018, -9.905], [8.025, 2.012, -8.292], [4.013, 2.012, -8.292], [0.001, 6.024, -8.292], [4.013, 6.024, -8.292], [0.004, 0.006, -6.995], [0.004, 4.018, -6.995], [4.016, 0.007, -6.996], [4.016, 4.018, -6.995], [6.022, -0.0, -5.697], [6.022, 4.012, -5.697], [2.01, -0.0, -5.697], [2.01, 4.012, -5.697], [6.018, 6.018, -4.14], [6.018, 2.006, -4.14], [2.006, 6.018, -4.14], [2.006, 2.006, -4.14], [0.0, 6.018, -2.588], [0.0, 2.006, -2.588], [4.012, 6.018, -2.588], [4.012, 2.006, -2.588], [0.0, 0.0, -1.294], [8.024, 4.012, -1.294], [4.012, 8.024, -1.294], [4.012, 4.012, -1.294], [6.018, 0.0, 0.0], [6.018, 4.012, 0.0], [2.006, 0.0, 0.0], [2.006, 4.012, 0.0], [6.018, 6.018, 1.552], [6.018, 2.006, 1.552], [2.006, 6.018, 1.552], [2.006, 2.006, 1.552], [0.0, 6.018, 3.104], [0.0, 2.006, 3.104], [4.012, 6.018, 3.104], [4.012, 2.006, 3.104], [0.0, 0.0, 4.398], [8.024, 4.012, 4.398], [4.012, 8.024, 4.398], [4.012, 4.012, 4.398], [6.018, -0.006, 5.692], [6.018, 4.006, 5.692], [2.006, -0.006, 5.692], [2.006, 4.006, 5.693], [6.014, 2.0, 7.248], [6.014, 6.012, 7.249], [2.002, 2.0, 7.248], [2.002, 6.012, 7.249], [4.009, 6.006, 8.81], [8.02, 1.995, 8.809], [4.009, 1.995, 8.809], [8.021, 6.006, 8.809], [4.009, 8.012, 10.107], [8.021, 8.012, 10.106], [4.01, 4.0, 10.107], [8.022, 4.0, 10.107], [6.016, 8.003, 11.402], [2.004, 8.003, 11.402], [2.004, 3.991, 11.402], [6.016, 3.991, 11.402], [2.003, 1.984, 13.016], [6.015, 5.996, 13.016], [2.003, 5.996, 13.016], [6.015, 1.984, 13.016], [4.007, 1.978, 14.952], [8.019, 5.99, 14.952], [4.007, 5.987, 14.952], [8.019, 1.975, 14.952], [2.0, 3.983, 15.17], [6.014, 3.983, 15.17], [6.011, 7.995, 15.17], [2.003, 7.995, 15.17], [2.0, 5.99, 17.115], [6.012, 1.978, 17.115], [6.012, 5.99, 17.115], [2.001, 1.978, 17.115], [8.018, 8.001, 17.127], [4.006, 3.988, 17.127], [8.018, 3.989, 17.128], [4.006, 8.0, 17.128], [8.019, 5.991, 19.139], [2.001, 3.984, 19.138], [8.019, 1.979, 19.138], [2.001, 7.996, 19.137], [4.007, 5.991, 19.138], [6.013, 3.984, 19.138], [4.007, 1.979, 19.138], [6.013, 7.996, 19.138], [8.019, 3.985, 21.156], [2.002, 5.989, 21.157], [8.019, 7.997, 21.156], [2.002, 1.977, 21.157], [4.007, 3.985, 21.156], [6.013, 5.989, 21.157], [4.007, 7.997, 21.156], [6.013, 1.977, 21.157], [8.02, 5.988, 23.176], [2.002, 3.982, 23.174], [8.02, 1.976, 23.176], [2.002, 7.994, 23.174], [4.008, 5.988, 23.176], [6.013, 3.982, 23.174], [4.008, 1.976, 23.176], [6.013, 7.994, 23.174]]}, "structure_relaxed_in_r2scan": {"lattice_angstrom": [[8.024, 0.0, 0.0], [0.0, 8.024, 0.0], [4.016, 3.973, 39.174]], "species": ["Cu", "Cu", "Cu", "Cu", "Au", "Au", "Au", "Au", "Au", "Au", "Au", "Au", "Au", "Au", "Au", "Au", "In", "In", "In", "In", "P", "P", "P", "P", "Al", "Al", "Al", "Al", "P", "P", "P", "P", "In", "In", "In", "In", "P", "P", "P", "P", "Al", "Al", "Al", "Al", "P", "P", "P", "P", "In", "In", "In", "In", "P", "P", "P", "P", "Al", "Al", "Al", "Al", "P", "P", "P", "P", "In", "In", "In", "In", "P", "P", "P", "P", "Al", "Al", "Al", "Al", "P", "P", "P", "P", "In", "In", "In", "In", "Au", "Au", "Au", "Au", "Au", "Au", "Au", "Au", "Au", "Au", "Au", "Au", "Cu", "Cu", "Cu", "Cu", "Au", "Au", "Au", "Au", "Au", "Au", "Au", "Au", "Cu", "Au", "Cu", "Au", "Cu", "Au", "Cu", "Au", "Au", "Au", "Au", "Au", "Au", "Au", "Au", "Au"], "cartesian_positions_angstrom": [[4.006, 4.017, -14.004], [-0.006, 0.005, -14.003], [4.005, 0.005, -14.004], [-0.006, 4.017, -14.003], [6.011, 6.022, -14.003], [2.0, 6.022, -14.003], [2.0, 2.01, -14.003], [6.011, 2.01, -14.003], [-0.004, 6.023, -12.056], [-0.004, 2.011, -12.056], [4.008, 6.023, -12.056], [4.008, 2.011, -12.056], [2.002, 0.004, -11.83], [2.002, 4.016, -11.83], [6.014, 4.016, -11.83], [6.014, 0.004, -11.83], [2.006, 2.009, -9.907], [2.006, 6.021, -9.907], [6.018, 6.021, -9.907], [6.018, 2.009, -9.907], [8.024, 2.006, -8.308], [4.012, 2.006, -8.308], [0.001, 6.018, -8.308], [4.012, 6.018, -8.308], [0.002, 0.0, -6.999], [0.002, 4.012, -6.999], [4.013, 0.0, -7.0], [4.013, 4.012, -6.999], [6.019, 0.001, -5.697], [6.019, 4.013, -5.697], [2.007, 0.001, -5.697], [2.007, 4.013, -5.697], [6.018, 6.018, -4.14], [6.018, 2.006, -4.14], [2.006, 6.018, -4.14], [2.006, 2.006, -4.14], [0.0, 6.018, -2.588], [0.0, 2.006, -2.588], [4.012, 6.018, -2.588], [4.012, 2.006, -2.588], [0.0, 0.0, -1.294], [8.024, 4.012, -1.294], [4.012, 8.024, -1.294], [4.012, 4.012, -1.294], [6.018, 0.0, 0.0], [6.018, 4.012, 0.0], [2.006, 0.0, 0.0], [2.006, 4.012, 0.0], [6.018, 6.018, 1.552], [6.018, 2.006, 1.552], [2.006, 6.018, 1.552], [2.006, 2.006, 1.552], [0.0, 6.018, 3.104], [0.0, 2.006, 3.104], [4.012, 6.018, 3.104], [4.012, 2.006, 3.104], [0.0, 0.0, 4.398], [8.024, 4.012, 4.398], [4.012, 8.024, 4.398], [4.012, 4.012, 4.398], [6.017, -0.005, 5.703], [6.017, 4.007, 5.703], [2.005, -0.005, 5.703], [2.005, 4.007, 5.703], [6.016, 2.0, 7.257], [6.016, 6.012, 7.257], [2.004, 2.0, 7.257], [2.004, 6.012, 7.257], [4.01, 6.008, 8.815], [8.021, 1.996, 8.815], [4.01, 1.996, 8.815], [8.021, 6.008, 8.815], [4.009, 8.013, 10.118], [8.021, 8.013, 10.118], [4.009, 4.001, 10.118], [8.021, 4.001, 10.118], [6.015, 8.008, 11.427], [2.003, 8.008, 11.427], [2.003, 3.996, 11.427], [6.015, 3.996, 11.427], [2.002, 1.988, 13.026], [6.014, 6.0, 13.026], [2.002, 6.0, 13.026], [6.014, 1.988, 13.026], [4.008, 1.979, 14.95], [8.02, 5.991, 14.95], [4.008, 5.99, 14.95], [8.02, 1.978, 14.95], [2.001, 3.984, 15.177], [6.015, 3.984, 15.177], [6.013, 7.996, 15.177], [2.003, 7.996, 15.177], [2.001, 5.987, 17.126], [6.013, 1.976, 17.126], [6.013, 5.987, 17.126], [2.001, 1.976, 17.126], [8.019, 7.996, 17.125], [4.007, 3.984, 17.125], [8.019, 3.984, 17.126], [4.007, 7.996, 17.126], [8.019, 5.987, 19.148], [2.001, 3.98, 19.133], [8.019, 1.974, 19.148], [2.001, 7.992, 19.133], [4.007, 5.986, 19.148], [6.013, 3.98, 19.133], [4.007, 1.975, 19.148], [6.013, 7.992, 19.133], [8.019, 3.98, 21.149], [2.001, 5.984, 21.149], [8.019, 7.992, 21.149], [2.001, 1.972, 21.149], [4.008, 3.98, 21.149], [6.013, 5.984, 21.149], [4.008, 7.992, 21.149], [6.013, 1.972, 21.149], [8.02, 5.984, 23.165], [2.002, 3.977, 23.15], [8.02, 1.972, 23.165], [2.002, 7.989, 23.15], [4.008, 5.984, 23.165], [6.014, 3.977, 23.15], [4.008, 1.972, 23.165], [6.014, 7.989, 23.15]]}}, {"contact_face": "(100)", "contact_strains_percent": [0.0, 0.0], "area_angstrom2": 80.5, "formula": "Al20Au55Cu15In25P40", "electron_barrier_eV": 1.21, "hole_barrier_eV": 1.02, "interface_energy_J_per_m2": 0.56, "k_mesh": [4, 4, 1], "largest_force_eV_per_angstrom": 0.038, "relaxation_settled": true, "thickest_mixed_layer_angstrom": 0.0, "contact_atoms": 70, "contact_atoms_over_3.6_angstrom_from_the_semiconductors": 50, "structure_from_the_learned_potential": {"lattice_angstrom": [[4.012, 8.024, 0.0], [-8.024, 4.012, 0.0], [-2.055, -0.06, 39.435]], "species": ["Cu", "Cu", "Cu", "Au", "Cu", "Au", "Cu", "Au", "Au", "Au", "Au", "Au", "Au", "Au", "Au", "Au", "Au", "Au", "Au", "Au", "In", "In", "In", "In", "In", "P", "P", "P", "P", "P", "Al", "Al", "Al", "Al", "Al", "P", "P", "P", "P", "P", "In", "In", "In", "In", "In", "P", "P", "P", "P", "P", "Al", "Al", "Al", "Al", "Al", "P", "P", "P", "P", "P", "In", "In", "In", "In", "In", "P", "P", "P", "P", "P", "Al", "Al", "Al", "Al", "Al", "P", "P", "P", "P", "P", "In", "In", "In", "In", "In", "P", "P", "P", "P", "P", "Al", "Al", "Al", "Al", "Al", "P", "P", "P", "P", "P", "In", "In", "In", "In", "In", "Au", "Au", "Au", "Au", "Au", "Au", "Au", "Au", "Au", "Au", "Au", "Cu", "Au", "Au", "Au", "Cu", "Au", "Cu", "Cu", "Cu", "Au", "Au", "Au", "Au", "Au", "Au", "Au", "Au", "Au", "Au", "Cu", "Au", "Cu", "Au", "Cu", "Au", "Cu", "Au", "Cu", "Au", "Au", "Au", "Au", "Au", "Au", "Au", "Au", "Au", "Au", "Au"], "cartesian_positions_angstrom": [[-1.352, 4.154, -14.168], [-3.721, 7.493, -14.138], [1.863, 6.63, -14.128], [1.374, 3.844, -14.187], [-7.039, 4.984, -14.105], [-4.273, 4.484, -14.166], [-0.568, 9.782, -14.043], [-1.776, 1.344, -14.126], [-0.882, 7.096, -14.097], [-3.232, 10.26, -14.009], [-2.584, 5.693, -12.327], [-5.341, 6.317, -12.313], [-4.962, 9.04, -12.159], [-3.032, 2.983, -12.14], [-0.167, 2.631, -12.088], [0.216, 5.373, -12.065], [3.434, 7.847, -11.952], [0.655, 8.169, -11.915], [-2.155, 8.5, -11.899], [-5.81, 3.561, -11.866], [-1.96, 1.739, -9.963], [1.974, 6.279, -9.969], [-1.987, 6.513, -9.858], [-6.04, 5.562, -9.853], [-2.004, 10.028, -9.698], [-4.009, 6.028, -8.333], [0.006, 6.078, -8.316], [-0.004, 1.959, -8.31], [-3.927, 2.003, -8.269], [-4.089, 10.044, -8.268], [0.0, 4.022, -7.055], [-3.947, 4.032, -7.006], [-4.068, 8.018, -7.002], [0.008, 8.041, -6.953], [-4.009, 12.029, -6.951], [-5.978, 4.013, -5.71], [1.971, 4.009, -5.703], [2.01, 8.023, -5.668], [-1.967, 4.015, -5.701], [-2.035, 8.024, -5.708], [-2.006, 10.03, -4.14], [-6.018, 6.018, -4.14], [2.006, 6.018, -4.14], [-2.006, 2.006, -4.14], [-2.006, 6.018, -4.14], [0.0, 10.03, -2.588], [-4.012, 6.018, -2.588], [-4.012, 10.03, -2.588], [0.0, 2.006, -2.588], [0.0, 6.018, -2.588], [-4.012, 4.012, -1.294], [-4.012, 8.024, -1.294], [0.0, 0.0, -1.294], [0.0, 4.012, -1.294], [0.0, 8.024, -1.294], [-6.018, 4.012, 0.0], [2.006, 4.012, 0.0], [2.006, 8.024, 0.0], [-2.006, 4.012, 0.0], [-2.006, 8.024, 0.0], [-2.006, 10.03, 1.552], [-6.018, 6.018, 1.552], [2.006, 6.018, 1.552], [-2.006, 2.006, 1.552], [-2.006, 6.018, 1.552], [0.0, 10.03, 3.104], [-4.012, 6.018, 3.104], [-4.012, 10.03, 3.104], [0.0, 2.006, 3.104], [0.0, 6.018, 3.104], [-4.012, 4.012, 4.398], [-4.012, 8.024, 4.398], [0.0, 0.0, 4.398], [0.0, 4.012, 4.398], [0.0, 8.024, 4.398], [-6.016, 4.011, 5.696], [2.004, 3.999, 5.694], [2.007, 8.025, 5.688], [-2.006, 4.004, 5.7], [-2.006, 8.01, 5.687], [1.988, 6.016, 7.232], [-1.991, 10.018, 7.234], [-2.026, 6.014, 7.256], [-1.995, 1.997, 7.259], [-6.024, 6.012, 7.264], [-4.014, 10.017, 8.751], [-0.01, 6.046, 8.803], [0.006, 9.977, 8.81], [-4.02, 5.974, 8.826], [-0.001, 2.028, 8.832], [-4.003, 12.008, 10.058], [-4.026, 8.025, 10.057], [-4.0, 3.937, 10.112], [-0.013, 4.07, 10.114], [-0.003, 8.008, 10.164], [-6.028, 3.904, 11.368], [2.015, 4.079, 11.377], [-2.063, 8.006, 11.42], [2.054, 7.989, 11.421], [-2.008, 4.01, 11.437], [-6.016, 5.993, 12.796], [-1.52, 1.976, 12.93], [-2.496, 6.027, 12.981], [-2.286, 9.964, 13.066], [2.28, 6.032, 13.083], [0.443, 2.11, 14.97], [-4.506, 5.764, 15.005], [-4.176, 8.57, 15.035], [-3.854, 11.353, 15.06], [-1.385, 8.13, 15.154], [1.354, 7.747, 15.206], [1.01, 4.888, 15.233], [-5.036, 2.958, 15.265], [-2.322, 2.554, 15.411], [-1.701, 5.316, 15.432], [-6.271, 4.684, 17.113], [-5.791, 7.348, 17.142], [-3.097, 7.022, 17.204], [2.644, 6.136, 17.229], [-0.492, 3.635, 17.269], [-0.987, 0.876, 17.208], [0.138, 9.289, 17.288], [-2.637, 9.777, 17.229], [-3.494, 4.191, 17.24], [-0.173, 6.56, 17.274], [-4.632, 5.75, 19.224], [0.604, 2.115, 19.3], [1.0, 4.95, 19.255], [-1.819, 5.346, 19.192], [-1.44, 8.141, 19.282], [-4.234, 8.561, 19.273], [-3.798, 11.37, 19.224], [1.415, 7.749, 19.272], [-2.224, 2.546, 19.238], [-5.044, 2.958, 19.205], [-5.828, 7.351, 21.299], [-6.197, 4.539, 21.279], [-0.218, 6.548, 21.263], [-0.605, 3.759, 21.264], [-2.62, 9.759, 21.263], [-3.054, 6.932, 21.271], [-1.01, 0.927, 21.267], [2.591, 6.137, 21.28], [-3.42, 4.147, 21.247], [0.192, 9.363, 21.254], [-4.62, 5.746, 23.36], [0.601, 2.144, 23.294], [1.008, 4.963, 23.334], [-1.826, 5.363, 23.259], [-1.406, 8.158, 23.252], [-4.217, 8.558, 23.316], [-3.836, 11.353, 23.247], [1.403, 7.731, 23.32], [-2.214, 2.518, 23.254], [-5.012, 2.926, 23.283]]}, "structure_relaxed_in_r2scan": {"lattice_angstrom": [[4.012, 8.024, 0.0], [-8.024, 4.012, 0.0], [-2.052, -0.056, 39.48]], "species": ["Cu", "Cu", "Cu", "Au", "Cu", "Au", "Cu", "Au", "Au", "Au", "Au", "Au", "Au", "Au", "Au", "Au", "Au", "Au", "Au", "Au", "In", "In", "In", "In", "In", "P", "P", "P", "P", "P", "Al", "Al", "Al", "Al", "Al", "P", "P", "P", "P", "P", "In", "In", "In", "In", "In", "P", "P", "P", "P", "P", "Al", "Al", "Al", "Al", "Al", "P", "P", "P", "P", "P", "In", "In", "In", "In", "In", "P", "P", "P", "P", "P", "Al", "Al", "Al", "Al", "Al", "P", "P", "P", "P", "P", "In", "In", "In", "In", "In", "P", "P", "P", "P", "P", "Al", "Al", "Al", "Al", "Al", "P", "P", "P", "P", "P", "In", "In", "In", "In", "In", "Au", "Au", "Au", "Au", "Au", "Au", "Au", "Au", "Au", "Au", "Au", "Cu", "Au", "Au", "Au", "Cu", "Au", "Cu", "Cu", "Cu", "Au", "Au", "Au", "Au", "Au", "Au", "Au", "Au", "Au", "Au", "Cu", "Au", "Cu", "Au", "Cu", "Au", "Cu", "Au", "Cu", "Au", "Au", "Au", "Au", "Au", "Au", "Au", "Au", "Au", "Au", "Au"], "cartesian_positions_angstrom": [[-1.358, 4.156, -14.206], [-3.728, 7.494, -14.153], [1.862, 6.621, -14.157], [1.364, 3.831, -14.201], [-7.044, 4.978, -14.118], [-4.269, 4.473, -14.175], [-0.557, 9.785, -14.005], [-1.778, 1.348, -14.149], [-0.853, 7.108, -14.105], [-3.242, 10.252, -14.025], [-2.575, 5.699, -12.32], [-5.348, 6.31, -12.303], [-4.982, 9.028, -12.157], [-2.987, 3.008, -12.125], [-0.162, 2.622, -12.077], [0.208, 5.363, -12.065], [3.432, 7.838, -11.999], [0.672, 8.177, -11.924], [-2.167, 8.503, -11.912], [-5.79, 3.541, -11.868], [-1.979, 1.745, -9.941], [1.982, 6.301, -9.96], [-1.988, 6.556, -9.852], [-6.037, 5.488, -9.839], [-1.994, 10.003, -9.683], [-4.01, 6.021, -8.332], [0.01, 6.072, -8.324], [-0.008, 1.959, -8.315], [-3.925, 2.003, -8.238], [-4.095, 10.042, -8.263], [-0.001, 4.019, -7.05], [-3.952, 4.035, -6.992], [-4.074, 8.009, -7.0], [0.006, 8.033, -6.948], [-4.015, 12.027, -6.951], [-5.985, 4.013, -5.704], [1.968, 4.01, -5.698], [2.008, 8.023, -5.662], [-1.967, 4.018, -5.695], [-2.041, 8.024, -5.707], [-2.006, 10.03, -4.14], [-6.018, 6.018, -4.14], [2.006, 6.018, -4.14], [-2.006, 2.006, -4.14], [-2.006, 6.018, -4.14], [0.0, 10.03, -2.588], [-4.012, 6.018, -2.588], [-4.012, 10.03, -2.588], [0.0, 2.006, -2.588], [0.0, 6.018, -2.588], [-4.012, 4.012, -1.294], [-4.012, 8.024, -1.294], [0.0, 0.0, -1.294], [0.0, 4.012, -1.294], [0.0, 8.024, -1.294], [-6.018, 4.012, 0.0], [2.006, 4.012, 0.0], [2.006, 8.024, 0.0], [-2.006, 4.012, 0.0], [-2.006, 8.024, 0.0], [-2.006, 10.03, 1.552], [-6.018, 6.018, 1.552], [2.006, 6.018, 1.552], [-2.006, 2.006, 1.552], [-2.006, 6.018, 1.552], [0.0, 10.03, 3.104], [-4.012, 6.018, 3.104], [-4.012, 10.03, 3.104], [0.0, 2.006, 3.104], [0.0, 6.018, 3.104], [-4.012, 4.012, 4.398], [-4.012, 8.024, 4.398], [0.0, 0.0, 4.398], [0.0, 4.012, 4.398], [0.0, 8.024, 4.398], [-6.016, 4.015, 5.695], [2.003, 4.0, 5.696], [2.007, 8.025, 5.687], [-2.007, 4.006, 5.702], [-2.008, 8.014, 5.687], [1.99, 6.017, 7.229], [-1.991, 10.021, 7.229], [-2.026, 6.017, 7.251], [-1.994, 1.995, 7.254], [-6.021, 6.012, 7.264], [-4.012, 10.021, 8.745], [-0.012, 6.048, 8.79], [0.005, 9.98, 8.798], [-4.018, 5.978, 8.823], [-0.001, 2.025, 8.824], [-4.007, 12.007, 10.052], [-4.026, 8.03, 10.048], [-3.994, 3.936, 10.1], [-0.024, 4.069, 10.093], [-0.006, 8.009, 10.144], [-6.026, 3.909, 11.354], [2.004, 4.089, 11.344], [-2.06, 8.012, 11.415], [2.046, 7.997, 11.412], [-2.007, 4.013, 11.425], [-6.002, 6.009, 12.771], [-1.476, 1.984, 12.916], [-2.539, 6.026, 12.965], [-2.283, 9.98, 13.038], [2.26, 6.029, 13.047], [0.459, 2.125, 14.964], [-4.52, 5.771, 15.007], [-4.187, 8.593, 15.02], [-3.85, 11.348, 15.065], [-1.392, 8.12, 15.149], [1.364, 7.754, 15.199], [1.0, 4.931, 15.233], [-5.047, 2.938, 15.277], [-2.318, 2.55, 15.396], [-1.712, 5.331, 15.419], [-6.27, 4.67, 17.126], [-5.801, 7.36, 17.12], [-3.115, 7.064, 17.203], [2.652, 6.137, 17.242], [-0.491, 3.643, 17.268], [-0.986, 0.864, 17.212], [0.14, 9.274, 17.292], [-2.633, 9.782, 17.252], [-3.494, 4.195, 17.244], [-0.171, 6.548, 17.29], [-4.639, 5.757, 19.218], [0.601, 2.11, 19.308], [1.006, 4.946, 19.265], [-1.824, 5.348, 19.177], [-1.436, 8.128, 19.303], [-4.232, 8.565, 19.31], [-3.798, 11.371, 19.262], [1.419, 7.75, 19.288], [-2.226, 2.544, 19.226], [-5.046, 2.954, 19.214], [-5.826, 7.347, 21.313], [-6.186, 4.549, 21.301], [-0.217, 6.538, 21.279], [-0.607, 3.767, 21.265], [-2.617, 9.762, 21.292], [-3.063, 6.894, 21.288], [-1.008, 0.951, 21.283], [2.585, 6.135, 21.306], [-3.426, 4.135, 21.242], [0.194, 9.378, 21.268], [-4.631, 5.757, 23.41], [0.601, 2.149, 23.32], [1.009, 4.96, 23.356], [-1.838, 5.35, 23.287], [-1.406, 8.15, 23.255], [-4.208, 8.561, 23.343], [-3.841, 11.358, 23.276], [1.402, 7.736, 23.33], [-2.21, 2.519, 23.269], [-5.026, 2.919, 23.305]]}}, {"contact_face": "(110)", "contact_strains_percent": [0.0, -5.7], "area_angstrom2": 64.4, "formula": "Al16Au41Cu12In21P32", "electron_barrier_eV": 1.24, "hole_barrier_eV": 0.99, "interface_energy_J_per_m2": 0.57, "k_mesh": [6, 2, 1], "largest_force_eV_per_angstrom": 0.046, "relaxation_settled": true, "thickest_mixed_layer_angstrom": 2.1, "contact_atoms": 53, "contact_atoms_over_3.6_angstrom_from_the_semiconductors": 32, "structure_from_the_learned_potential": {"lattice_angstrom": [[4.012, 4.012, 0.0], [-8.024, 8.024, 0.0], [4.938, -1.094, 38.999]], "species": ["Au", "Au", "Au", "Au", "Au", "Au", "Cu", "Au", "Au", "Cu", "Cu", "Au", "Au", "Au", "Au", "Au", "Au", "Au", "In", "In", "In", "In", "P", "P", "P", "P", "Al", "Al", "Al", "Al", "P", "P", "P", "P", "In", "In", "In", "In", "P", "P", "P", "P", "Al", "Al", "Al", "Al", "P", "P", "P", "P", "In", "In", "In", "In", "P", "P", "P", "P", "Al", "Al", "Al", "Al", "P", "P", "P", "P", "In", "In", "In", "In", "P", "P", "P", "P", "Al", "Al", "Al", "Al", "P", "P", "P", "P", "In", "In", "In", "In", "Au", "Au", "Au", "Au", "Au", "Au", "Au", "In", "Au", "Cu", "Cu", "Cu", "Au", "Au", "Au", "Au", "Au", "Au", "Cu", "Cu", "Cu", "Au", "Au", "Au", "Au", "Au", "Au", "Au", "Au", "Au", "Cu", "Cu", "Cu", "Au", "Au", "Au"], "cartesian_positions_angstrom": [[-1.97, 8.055, -14.999], [-3.962, 6.03, -14.994], [0.745, 5.233, -14.941], [-4.726, 10.683, -14.916], [-1.308, 3.296, -14.863], [-6.685, 8.649, -14.845], [-3.643, 3.678, -13.542], [-1.572, 5.772, -13.528], [-4.266, 8.354, -13.455], [-2.314, 10.286, -13.446], [3.051, 4.964, -13.424], [0.868, 2.86, -13.208], [0.865, 5.414, -12.05], [-4.002, 5.902, -12.054], [-4.693, 10.765, -11.978], [-1.949, 7.996, -11.832], [-6.559, 8.387, -11.816], [-1.503, 3.715, -11.75], [-6.077, 6.158, -10.107], [-1.978, 5.906, -10.017], [-6.011, 9.959, -9.742], [-1.995, 2.086, -9.718], [-4.039, 6.034, -8.41], [-3.933, 10.031, -8.294], [-0.06, 6.023, -8.277], [0.01, 2.01, -8.202], [-4.055, 4.068, -7.04], [-3.971, 7.991, -7.038], [-3.979, 12.004, -6.955], [-0.019, 4.048, -6.945], [-2.005, 8.023, -5.694], [-5.973, 8.023, -5.7], [2.015, 4.011, -5.693], [-2.047, 4.015, -5.704], [-2.006, 6.018, -4.14], [-2.006, 10.03, -4.14], [2.006, 2.006, -4.14], [2.006, 6.018, -4.14], [0.0, 6.018, -2.588], [-4.012, 6.018, -2.588], [-4.012, 10.03, -2.588], [0.0, 2.006, -2.588], [0.0, 8.024, -1.294], [-4.012, 8.024, -1.294], [0.0, 0.0, -1.294], [0.0, 4.012, -1.294], [-2.006, 8.024, 0.0], [-6.018, 8.024, 0.0], [2.006, 4.012, 0.0], [-2.006, 4.012, 0.0], [-2.006, 6.018, 1.552], [-2.006, 10.03, 1.552], [2.006, 2.006, 1.552], [2.006, 6.018, 1.552], [0.0, 6.018, 3.104], [-4.012, 6.018, 3.104], [-4.012, 10.03, 3.104], [0.0, 2.006, 3.104], [0.0, 8.024, 4.398], [-4.012, 8.024, 4.398], [0.0, 0.0, 4.398], [0.0, 4.012, 4.398], [-2.007, 8.013, 5.688], [-6.017, 8.016, 5.689], [2.007, 4.005, 5.686], [-2.006, 4.001, 5.686], [-6.008, 10.025, 7.245], [-2.026, 6.004, 7.246], [2.003, 6.009, 7.248], [-2.009, 10.019, 7.246], [-0.013, 6.006, 8.791], [0.008, 1.983, 8.795], [-4.006, 10.006, 8.81], [-4.024, 6.003, 8.814], [-0.005, 3.997, 10.076], [-0.045, 8.0, 10.103], [-7.98, 8.004, 10.1], [-4.015, 8.005, 10.126], [2.023, 3.994, 11.341], [-2.026, 3.981, 11.347], [-2.03, 7.999, 11.454], [-6.0, 7.972, 11.456], [1.998, 5.988, 12.939], [-5.858, 10.064, 12.972], [-2.209, 5.924, 12.996], [-1.993, 9.978, 13.13], [-0.107, 3.866, 14.294], [0.024, 1.104, 14.501], [-0.024, 6.625, 14.549], [-4.034, 10.425, 14.998], [-4.015, 5.375, 15.012], [-5.429, 7.962, 15.23], [-2.592, 7.848, 15.238], [1.403, 2.653, 16.393], [-1.497, 5.196, 16.469], [-2.03, 9.925, 16.712], [3.361, 4.484, 16.894], [0.625, 7.38, 16.896], [0.938, 4.946, 17.949], [-0.958, 2.879, 17.978], [-4.322, 10.141, 18.005], [-6.288, 8.253, 18.006], [-1.797, 7.614, 18.01], [-3.772, 5.725, 18.035], [1.32, 2.551, 19.56], [-1.382, 5.266, 19.497], [-4.05, 7.934, 19.586], [3.301, 4.56, 19.568], [0.64, 7.265, 19.548], [-2.043, 9.93, 19.583], [-6.39, 8.249, 21.068], [-4.382, 10.253, 21.062], [-1.03, 2.923, 21.031], [0.958, 4.912, 21.035], [-3.709, 5.587, 21.054], [-1.703, 7.587, 21.052], [3.315, 4.569, 22.542], [0.608, 7.278, 22.532], [-2.046, 9.895, 22.543], [1.321, 2.555, 22.562], [-1.392, 5.28, 22.548], [-4.028, 7.92, 22.57]]}, "structure_relaxed_in_r2scan": {"lattice_angstrom": [[4.012, 4.012, 0.0], [-8.024, 8.024, 0.0], [4.957, -1.09, 38.963]], "species": ["Au", "Au", "Au", "Au", "Au", "Au", "Cu", "Au", "Au", "Cu", "Cu", "Au", "Au", "Au", "Au", "Au", "Au", "Au", "In", "In", "In", "In", "P", "P", "P", "P", "Al", "Al", "Al", "Al", "P", "P", "P", "P", "In", "In", "In", "In", "P", "P", "P", "P", "Al", "Al", "Al", "Al", "P", "P", "P", "P", "In", "In", "In", "In", "P", "P", "P", "P", "Al", "Al", "Al", "Al", "P", "P", "P", "P", "In", "In", "In", "In", "P", "P", "P", "P", "Al", "Al", "Al", "Al", "P", "P", "P", "P", "In", "In", "In", "In", "Au", "Au", "Au", "Au", "Au", "Au", "Au", "In", "Au", "Cu", "Cu", "Cu", "Au", "Au", "Au", "Au", "Au", "Au", "Cu", "Cu", "Cu", "Au", "Au", "Au", "Au", "Au", "Au", "Au", "Au", "Au", "Cu", "Cu", "Cu", "Au", "Au", "Au"], "cartesian_positions_angstrom": [[-1.98, 8.062, -14.997], [-3.972, 6.038, -14.995], [0.749, 5.216, -14.941], [-4.732, 10.695, -14.899], [-1.303, 3.279, -14.853], [-6.702, 8.674, -14.85], [-3.656, 3.688, -13.542], [-1.58, 5.769, -13.559], [-4.283, 8.344, -13.46], [-2.313, 10.296, -13.438], [3.05, 4.946, -13.371], [0.898, 2.892, -13.186], [0.819, 5.463, -12.049], [-3.98, 5.905, -12.052], [-4.641, 10.699, -11.942], [-1.952, 7.999, -11.854], [-6.586, 8.427, -11.83], [-1.486, 3.712, -11.767], [-6.066, 6.17, -10.12], [-1.98, 5.921, -10.018], [-6.005, 9.948, -9.726], [-2.002, 2.095, -9.727], [-4.037, 6.029, -8.399], [-3.917, 10.016, -8.289], [-0.066, 6.019, -8.275], [0.005, 2.003, -8.204], [-4.048, 4.062, -7.035], [-3.973, 7.983, -7.028], [-3.984, 11.996, -6.958], [-0.02, 4.04, -6.946], [-2.003, 8.022, -5.69], [-5.978, 8.022, -5.698], [2.011, 4.01, -5.693], [-2.045, 4.015, -5.7], [-2.006, 6.018, -4.14], [-2.006, 10.03, -4.14], [2.006, 2.006, -4.14], [2.006, 6.018, -4.14], [0.0, 6.018, -2.588], [-4.012, 6.018, -2.588], [-4.012, 10.03, -2.588], [0.0, 2.006, -2.588], [0.0, 8.024, -1.294], [-4.012, 8.024, -1.294], [0.0, 0.0, -1.294], [0.0, 4.012, -1.294], [-2.006, 8.024, 0.0], [-6.018, 8.024, 0.0], [2.006, 4.012, 0.0], [-2.006, 4.012, 0.0], [-2.006, 6.018, 1.552], [-2.006, 10.03, 1.552], [2.006, 2.006, 1.552], [2.006, 6.018, 1.552], [0.0, 6.018, 3.104], [-4.012, 6.018, 3.104], [-4.012, 10.03, 3.104], [0.0, 2.006, 3.104], [0.0, 8.024, 4.398], [-4.012, 8.024, 4.398], [0.0, 0.0, 4.398], [0.0, 4.012, 4.398], [-2.008, 8.013, 5.695], [-6.019, 8.019, 5.694], [2.005, 4.007, 5.694], [-2.007, 4.002, 5.694], [-6.01, 10.026, 7.249], [-2.027, 6.003, 7.249], [2.002, 6.009, 7.253], [-2.013, 10.02, 7.245], [-0.015, 6.001, 8.792], [0.006, 1.988, 8.797], [-4.009, 10.009, 8.808], [-4.032, 6.003, 8.808], [-0.009, 3.995, 10.083], [-0.058, 7.999, 10.095], [-7.987, 8.007, 10.098], [-4.021, 8.004, 10.115], [2.025, 4.001, 11.354], [-2.046, 3.98, 11.342], [-2.04, 7.994, 11.445], [-6.007, 7.973, 11.449], [2.006, 6.001, 12.965], [-5.826, 10.057, 12.97], [-2.216, 5.913, 13.0], [-2.003, 9.972, 13.123], [-0.092, 3.9, 14.319], [0.043, 1.142, 14.508], [-0.049, 6.647, 14.536], [-4.009, 10.443, 15.025], [-4.042, 5.385, 15.031], [-5.437, 7.987, 15.211], [-2.581, 7.832, 15.221], [1.403, 2.646, 16.432], [-1.496, 5.24, 16.507], [-2.023, 9.925, 16.724], [3.372, 4.479, 16.893], [0.621, 7.386, 16.886], [0.954, 4.94, 17.968], [-0.977, 2.892, 17.984], [-4.312, 10.143, 18.019], [-6.266, 8.233, 18.018], [-1.807, 7.632, 18.03], [-3.773, 5.717, 18.062], [1.315, 2.558, 19.547], [-1.374, 5.264, 19.445], [-4.042, 7.929, 19.584], [3.304, 4.569, 19.559], [0.635, 7.26, 19.54], [-2.04, 9.934, 19.606], [-6.392, 8.262, 21.054], [-4.39, 10.264, 21.053], [-1.03, 2.941, 21.017], [0.964, 4.917, 21.038], [-3.686, 5.578, 21.045], [-1.69, 7.58, 21.042], [3.322, 4.575, 22.522], [0.612, 7.286, 22.521], [-2.029, 9.884, 22.538], [1.326, 2.553, 22.557], [-1.39, 5.282, 22.546], [-4.021, 7.923, 22.537]]}}], "notes_on_the_results": {"notes": ["in 1 of its 3 cells the two crystals have mixed, so the interface isn't abrupt: the barrier there is that of the mixed layer found, and not of the contact's own crystal and face, and the interface energy includes the heat of that reaction, as far as this thin cell and short search let it go", "the search could add or remove atoms at the chemical potentials given, as if from a reservoir, and the interface energy includes what that gained; had the two crystals been their only source, with pure elements left over or the alloy's proportions shifted, the same cells would give 0.69 J/m², or less if those elements reacted in turn", "along (001) this ordered alloy is a stack of pure planes, and the search tried only three of each face's four endings, so which parent compound's layer meets the contact, and a surplus of up to a plane, may come from that limit or from only a slight preference"]}, "run_times": ["structure search with the learned potential PET-MAD, 3 runs (122 to 155 atoms): 623 to 933 s each on 16 vCPUs (AMD EPYC).", "r²SCAN relaxation in our DFT code, 3 runs (122 to 155 atoms): 144 to 250 s each on 16 vCPUs (AMD EPYC, Intel Xeon).", "r²SCAN single point in our DFT code (124 atoms): 1,043 s on 16 vCPUs (Intel Xeon).", "r²SCAN single point in our DFT code, 2 runs (122 to 155 atoms): 186 to 748 s each on 16 vCPUs (AMD EPYC)."]}